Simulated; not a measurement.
{"formula": "Ce2HfSe5", "space_group": "Pnma", "property": "orbital make-up of the electronic states", "method": {"name": "r²SCAN, with Löwdin's projections of the states", "program": "our DFT code", "known_error": "In our tests on 61 crystals, our DFT code and VASP agreed within 0.05 eV on a centre and 1 point on a share nine times in ten, but another choice of orbitals often changes a share by 10 to 60% of itself, and typically moves a centre by 0.1 eV, or by 0.3 for an early metal's d and 0.7 for a metal's p."}, "notes": ["Our DFT code projects the states on free atoms' orbitals, made orthogonal by Löwdin's method, and our own script averages over energy, so counts and shares are approximate.", "A shell's centre is the mean energy of the middle 80% of its filled states, over all its element's atoms, and its marks are the means around their 10% and 90% points. Its count includes its share of the bonds, so a formally empty shell has one too.", "The shares of the highest filled and the lowest empty state are means over any states that are degenerate with them. Those within 0.3 eV can differ, since a flatter band nearby can outweigh that state.", "The rest of the states lies in shells that aren't named, such as most elements' outer s, or in no orbital, as between the atoms. Most metals' empty p shells aren't projected on, so their neighbours' counts and shares take in part of that weight.", "The d shell of Ce is wide enough to take in part of the neighbours' states, so its weight in the filled states can be too high.", "These states are calculated without spin–orbit coupling, which would split Ce 4f, Hf 5d and Se 4p.", "The remaining notes are on the crystal's structure and ground state.", "r²SCAN leaves the 4f electron of trivalent Ce at the Fermi level, which can make an insulator a metal. A partly filled 4f shell has several states in r²SCAN, and a calculation can end in one that is up to 0.1 eV per atom above the lowest.", "Beside the open 4f shell of trivalent Ce, Eu or Yb, the gap in r²SCAN usually opens at the 4f levels, and was 4 to 8 times too narrow in our tests on five oxides.", "r²SCAN can choose the wrong magnetic order, or give one to a crystal that really has none."], "caution": "The crystal's structure or ground state is in some doubt; see the notes after the results.", "values": {"filled_shells": {"Ce 5d": {"electrons_per_atom": 1.8, "centre_eV": null, "lower_mark_eV": null, "upper_mark_eV": -1.7}, "Ce 4f": {"electrons_per_atom": 1.2, "centre_eV": -0.32, "lower_mark_eV": -2.1, "upper_mark_eV": -0.1}, "Hf 5d": {"electrons_per_atom": 2.6, "centre_eV": null, "lower_mark_eV": null, "upper_mark_eV": -1.5}, "Se 4p": {"electrons_per_atom": 4.6, "centre_eV": -2.97, "lower_mark_eV": -4.7, "upper_mark_eV": -1.3}}, "shares_within_0.3_eV_of_the_valence_band_top_percent": {"Ce 4f": 96, "Se 4p": 2, "Ce 5d": 1}, "shares_within_0.3_eV_of_the_conduction_band_bottom_percent": {"Ce 4f": 88, "Ce 5d": 6, "Hf 5d": 3, "Se 4p": 1, "the rest": 1}, "shares_of_the_highest_filled_state_percent": {"Ce 4f": 92, "Se 4p": 6, "Hf 5d": 1, "Ce 5d": 1}, "shares_of_the_lowest_empty_state_percent": {"Ce 5d": 53, "Ce 4f": 34, "Se 4p": 5, "Hf 5d": 3, "the rest": 6}, "other_spins_edge_below_the_valence_band_top_eV": 0.37, "other_spins_edge_above_the_conduction_band_bottom_eV": 0.27, "top_and_bottom_have_opposite_spins": false}, "structure": {"cell": {"a": 12.106, "b": 8.416, "c": 7.745}, "sites": [["Ce", "8d", 0.1753, 0.0009, 0.0409], ["Hf", "4c", 0.4924, 0.25, 0.0747], ["Se", "4c", 0.2063, 0.25, 0.3277], ["Se", "4c", 0.3148, 0.25, 0.8502], ["Se", "4c", 0.4941, 0.25, 0.4439], ["Se", "8d", 0.0808, 0.0362, 0.6696]], "relaxed_in": "r²SCAN", "starting_structure": "a calculated one from the Materials Project"}, "ground_state": {"method": "r²SCAN", "program": "our DFT code", "energy_above_hull_meV_per_atom": 0, "magnetic_order": "ferromagnetic", "kind_of_order_is_decided_in_this_method": false}, "notes_on_the_results": {"notes": ["Part of Ce 5d lies far down, among the s bands, which pull its lower mark down to −11.8 eV, and can pull its centre too, which comes out at −3.95 eV, so neither is given as a value.", "Part of Hf 5d lies far down, among the s bands, which pull its lower mark down to −10.5 eV, and can pull its centre too, which comes out at −3.70 eV, so neither is given as a value.", "Energies are from the valence-band top, and states are counted down to −12 eV, or −17 for Ce 5d, Hf 5d and Se 4p. A shell may have gaps between its marks, so its centre is a mean and needn't be a level. Weight in a distant band can pull a mark far out, and the centre too.", "The remaining notes are on the crystal's structure and ground state.", "The magnetic order is undecided, since the lowest states are too close to rank with confidence.", "The gap depends on the order: in r²SCAN and on the same k-points, another state, with a net moment of 1.0 μB per formula unit, has a gap that is 0.07 eV wider."]}, "run_times": {"this_property": ["Our DFT code, r²SCAN single point with density of states, with its SCF unconverged (32 atoms, 48 k-points, 245-point k-mesh for the density of states, spin-polarised): 13 min on 16 vCPUs (Intel Xeon).", "Our DFT code, r²SCAN single point with density of states (32 atoms, 48 k-points, 245-point k-mesh for the density of states, spin-polarised): 18 min on 32 vCPUs (Intel Xeon).", "Together these used 13 vCPU-hours."]}}